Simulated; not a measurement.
{"formula": "La2NbO5", "space_group": "I4/m", "property": "refractive index and optical absorption", "method": {"name": "r²SCAN by independent particles, moved to HSE06's gap, without excitons, local fields, phonons or spin–orbit coupling", "program": "dft", "known_error": "In our tests on 54 crystals with direct gaps over 1.2 eV, it missed the refractive index measured below the gap by 3% on average, while Abbe numbers were about a quarter too high, and absorption near the edge was often only half the measured."}, "notes": ["r²SCAN misplaces the f levels of La, so the transitions from or to them are unreliable.", "The onsets share the error of HSE06's gap. In our tests on 25 oxides of early transition metals to which it gave 2 to 4 eV, HSE06 missed the measured gap, mostly an edge of absorption, by 0.4 eV on average, and was usually too wide.", "Coordinates of k are in the reciprocal axes of the conventional cell.", "The remaining notes are on the crystal's structure and ground state.", "The gap in r²SCAN is typically 20 to 30% too narrow, by our tests."], "values": {"refractive_index_at_long_wavelengths": 2.34, "electronic_permittivity": 5.48, "refractive_index_at_589_nm": 2.73, "refractive_index_at_589_nm_by_polarisation": {"across c": 2.26, "along c": 3.47}, "birefringence_at_long_wavelengths": 0.436, "birefringence_at_589_nm": 1.203, "abbe_number": null, "onset_of_direct_absorption_at_1_per_μm_eV": 2.49, "onset_above_band_gap_eV": 0.01, "onset_of_direct_absorption_at_10_per_μm_eV": 2.49, "direct_absorption_at_589_nm_per_μm": 0, "efficiency_of_an_ideal_solar_cell_0.5_μm_thick_by_direct_absorption_percent": 12.7}, "structure": {"cell": {"a": 8.995, "c": 6.176}, "sites": [["La", "8h", 0.1122, 0.3255, 0], ["Nb", "4e", 0, 0, 0.2749], ["O", "4d", 0, 0.5, 0.25], ["O", "16i", 0.0935, 0.8096, 0.227]], "relaxed_in": "r²SCAN", "starting_structure": "a calculated one from the Open Quantum Materials Database"}, "ground_state": {"method": "r²SCAN", "program": "dft", "energy_above_hull_meV_per_atom": 96, "magnetic_order": "none"}, "notes_on_the_results": {"notes": ["Every transition is moved up by 0.49 eV, which makes the least direct gap 2.49 eV, as in HSE06. That is also its band gap, to within 0.02 eV.", "The transition across r²SCAN's least direct gap, at a point near k = (0, 0, 0.49), is allowed: its Kane energy 2|p|²/m is 5.52 eV, as a mean over polarisations (0.00 across c and 17 along c).", "Some polarisation reaches 1 per μm at 2.49 eV, and at 3.27 eV all of them do, a spread of 0.78 eV. By axis, it is first reached at 3.27 eV across c and 2.49 eV along c.", "Up to 9 eV, the mean ε₂, smoothed, has peaks of 8.4 at 2.6 eV, 2.8 at 4.8 eV and 5.1 at 6.5 eV.", "The mean index rises by 0.4017 from 656 to 486 nm, for an Abbe number of 4.3, which doesn't count, since the crystal absorbs at or near those wavelengths.", "Sunlight (AM1.5G) offers 6.4 mA/cm² above the band gap of 2.48 eV, of which a film 500 nm thick on a mirror, with no reflection at its front, absorbs 6.3. With only the radiative loss of a perfect absorber with that gap, a film's efficiency would be 12.7%."]}, "run_times": {"this_property": ["HSE06 single point with band energies (16 atoms, 45 k-points, bands at 5 k-points): 27 s on 16 vCPUs (AMD EPYC).", "r²SCAN single point with independent-particle optics, 2 runs (16 atoms, 96 k-points): 23 s (1 k-point for the optics, 82 empty bands) and 22 min (110 empty bands) on 4 vCPUs (AMD EPYC).", "Together these used 97 vCPU-minutes."]}}